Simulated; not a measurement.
{"fragment": "MoOI", "formula": "MoOI", "covered_by": "O*, 7 in the cell, or 6.2 a nm²", "face": "Mo(110)", "about": "Part of a network of reactions for the thermal atomic layer deposition of Mo on itself. The slab was cut from the crystal at rev-vdW-DF2's lattice (a = 3.149 Å), and is 6.7 Å thick, with its lowest 50% of atoms held. In rev-vdW-DF2's tests of this slab with Cl, CO and an adatom, a finer k-mesh than the energies' moved an energy of adsorption by up to 0.03 eV (1.5%), a wider cell (where the site was the same) by 0.02 eV (0.8%), and more held layers by 0.02 eV (0.9%), where the percentages are of those energies' mean size. ", "method": "Plane-wave PAW DFT in our DFT code. rev-vdW-DF2 made the structures and vibrations, from starts that learned potentials proposed, and r²SCAN+rVV10, optB88-vdW and RPBE are single points on those structures. optB88-vdW is close kin to rev-vdW-DF2, so their agreement shows little. RPBE has no dispersion, so it binds large fragments too weakly, to the slab and to each other. A star marks what is adsorbed. Energies are electronic, with no zero-point energy unless they say so. PET-MAD ran with D3 dispersion. The slab is Mo64, with its lowest 32 atoms held, in a cell of 1.12 nm² by 22.5 Å, with a dipole correction. Its k-mesh is 2×2 shifted for structures and 3×3 for energies, which are extrapolated from a Gaussian smearing of 0.2 eV. Each energy had a search for lower electronic states. rev-vdW-DF2's also tested for a magnet, and the other methods have spin only where it found one. In a bond or a structure the slab's atoms are marked (s) and the layer's (l), and z is from the slab's highest atom under the layer alone. Atoms count as bonded within 1.22 times the sum of their covalent radii plus 0.1 Å, and hollows of different stacking aren't told apart. Wavenumbers are with the slab held still, so by the reduced mass the stretch of a bond to one of its atoms is too low, by up to about half where that atom is much the lighter. The layer is held still too, so the stretch of a heavy atom's bond to one of its light atoms can be several times too low. The layer's copies are spectators, and whatever the equation names is added to them. Every structure has that same count, which stay whole on the slab but are arranged anew, and its energy is taken against the layer alone, as its own search arranged it, which needn't be the lowest way. What is added can squeeze the spectators into the rest of a small cell, which can cost more than on a wide face at this coverage. Only a metal atom that is added, bare or in a complex, may bond to spectators, and not if one of its ligands is their like. Any other bond to one counts as another species, and so as another step. Whether such a layer would form, or last at a process's temperature, isn't tested here.", "the_layer_alone_in_rev-vdW-DF2": {"copies_by_their_bonds": {"O to 3 Mo": 7}}, "known_errors": ["Against 9 binding energies of H, O and small molecules on Ru, Rh and Ir, derived from measurements, the mean absolute error was 0.33 eV (29% of the mean size) in rev-vdW-DF2, 0.49 (43%) in r²SCAN+rVV10, 0.33 (29%) in optB88-vdW and 0.29 (25%) in RPBE. In rev-vdW-DF2, all of them were too strong. RPBE's error is mostly that of NH₃ and two alkanes, which it binds too weakly or not at all. In rev-vdW-DF2, 7 differences between them of over 0.2 eV (0.61 on average) were 25% off, and 100% had the right sign. So rev-vdW-DF2 missed our pass mark (0.2 eV and 25%, with differences under 50% off and 85% right in sign). Trends between faces are barely tested. No measured case had a halogen, a precursor or a large ligand, or was on Mo or a compound.", "In all 26 whole reactions that were checked against tabulated enthalpies (of metal halides, carbonyls and RuO₄), all four methods put the way from the gaseous precursor to the film too far uphill, by a mean 1.6 to 1.9 eV a molecule (47% to 57% of the mean size). Their spread doesn't show this error, and how it's shared among the steps is unknown.", "That check is of clean faces. Among spectators only two values were checked, water's binding among O on Ru and CO's barrier to burning among O on Rh (with 0.44 of a layer, against the measured 0.5), and the mean absolute error was 0.18 eV (20% of the mean size) in rev-vdW-DF2, 0.33 (37%) in r²SCAN+rVV10, 0.18 (21%) in optB88-vdW and 0.27 (30%) in RPBE. These are too few for a pass.", "A lower arrangement may exist. A fragment that is no step's reactant has seldom had such a start.", "Of 161 random states and tops on covered faces, a search twice as long from another seed found one lower by over 0.1 eV for 29 (18%), by 1.12 eV at most, and only a higher one for 25. It found one for 1 of the 2 that had none.", "In 14 random cases with no spin in the narrower cells, VASP's r²SCAN+rVV10 gave the saddles' heights over their two ends within 0.008 eV of this program's on average (1.0% of their mean size), and 0.04 eV at worst."], "search": "The learned potential PET-MAD relaxed 56 starts, and then 32 changes to the lowest. Some were set aside, as it bonded to a spectator (11 starts). Another learned potential relaxed the lowest again. DFT relaxed 5 of the proposed structures.", "reaction": "MoOI(g) → MoOI*", "its_energy_eV": {"covered": {"rev-vdW-DF2": -5.55, "r²SCAN+rVV10": -5.58, "optB88-vdW": -5.35, "RPBE": -3.74, "range": "1.84 eV, 36% of their mean size (0.23 eV without RPBE)", "signs": "agree"}, "clean": {"rev-vdW-DF2": -6.57, "r²SCAN+rVV10": -6.62, "optB88-vdW": -6.44, "RPBE": -4.91}}, "rise_from_the_clean_face_eV": {"rev-vdW-DF2": 1.02, "r²SCAN+rVV10": 1.05, "optB88-vdW": 1.08, "RPBE": 1.18, "range": "0.16 eV, 15% of their mean size (0.06 eV without RPBE)", "signs": "agree"}, "in_rev-vdW-DF2": {"bonded": "Mo to 4 Mo; I to 2 Mo; O to 3 Mo", "bonded_on_the_clean_face": "Mo to 4 Mo; I to 3 Mo; O to 3 Mo", "bonds_to_the_slab_Å": {"Mo1–Mo(s)": [2.37, 2.45, 2.89, 3.32], "I2–Mo(s)": [2.88, 2.91], "O3–Mo(s)": [2.14, 2.14, 2.17]}, "own_bonds_Å": {"Mo1–I2": 2.75, "Mo1–O3": 2.13}, "bader_charge_e": -1.06, "bader_charges_e": {"Mo1": 0.42, "I2": -0.36, "O3": -1.11}, "work_function_eV": {"the_layer_alone": 5.21, "with_it": 4.88}, "wavenumbers_cm-1": "52 66 106 134 170 238 291 388 452", "to_the_nearest_spectators_Å": ["O3–O(l) 3.15", "I2–O(l) 3.60", "I2–O(l) 4.01"], "structure_Å": "Mo1 0.00 0.00 1.77; I2 -2.66 -0.11 2.49; O3 2.05 -0.36 1.31; Mo(s) 0.81 -1.40 -0.08; Mo(s) -0.14 1.35 -0.17; Mo(s) 2.50 1.36 0.06; Mo(s) -1.85 -1.37 0.02; Mo(s) -2.88 1.26 -0.07; Mo(s) 3.46 -1.33 0.03; O(l) 4.04 2.08 1.21; O(l) -5.98 -0.47 1.16; O(l) -5.06 -3.04 1.17"}, "run_times": ["a search for a fragment's layers with the learned potential PET-MAD (89 atoms): 1,288 s on 16 vCPUs (AMD EPYC).", "anneals by molecular dynamics, and relaxations with a learned potential, and not DFT (71 atoms): 128 s on one shared H100.", "relaxations with a learned potential, and not DFT, 2 runs (71 to 74 atoms): 1 to 2 s each on one shared H100.", "rev-vdW-DF2 relaxation of a slab in our DFT code, 10 runs (71 to 74 atoms): 40 to 169 s each on 16 vCPUs (AMD EPYC, Intel Xeon).", "rev-vdW-DF2 single point on a slab in our DFT code, with a search for lower electronic states, 3 runs (71 to 74 atoms): 17 to 290 s each on 16 vCPUs (AMD EPYC).", "a search for a fragment's poses with the learned potential PET-MAD (67 atoms): 223 s on 16 vCPUs (AMD EPYC).", "a search for a fragment's poses among spectators with the learned potential PET-MAD (74 atoms): 194 s on 16 vCPUs (AMD EPYC).", "r²SCAN+rVV10 single point on a slab in our DFT code, with a search for lower electronic states, 2 runs (71 to 74 atoms): 104 to 497 s each on 16 vCPUs (AMD EPYC, Intel Xeon).", "optB88-vdW single point on a slab in our DFT code, with a search for lower electronic states, 2 runs (71 to 74 atoms): 49 s each on 16 vCPUs (AMD EPYC).", "RPBE single point on a slab in our DFT code, with a search for lower electronic states, 2 runs (71 to 74 atoms): 34 to 70 s each on 16 vCPUs (AMD EPYC, Intel Xeon).", "rev-vdW-DF2 force constants of an adsorbate by finite differences in our DFT code (74 atoms): 314 s on 16 vCPUs (Intel Xeon)."]}